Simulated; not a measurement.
{"formula": "NaPa2UO8", "space_group": "F222", "property": "orbital make-up of the electronic states", "method": {"name": "r²SCAN, with Löwdin's projections of the states", "program": "our DFT code", "known_error": "In our tests on 61 crystals, our DFT code and VASP agreed within 0.05 eV on a centre and 1 point on a share nine times in ten, but another choice of orbitals often changes a share by 10 to 60% of itself, and typically moves a centre by 0.1 eV, or by 0.3 for an early metal's d and 0.7 for a metal's p."}, "notes": ["Our DFT code projects the states on free atoms' orbitals, made orthogonal by Löwdin's method, and our own script averages over energy, so counts and shares are approximate.", "A shell's centre is the mean energy of the middle 80% of its filled states, over all its element's atoms, and its marks are the means around their 10% and 90% points. Its count includes its share of the bonds, so a formally empty shell has one too.", "What a shell has below the lowest energy that is counted, as in the 2s bands of N, O and F, is left out, so its count can be short.", "Energies are from the valence-band top, and states are counted down to −12 eV. A shell may have gaps between its marks, so its centre is a mean and needn't be a level. Weight in a distant band can pull a mark far out, and the centre too.", "In reality the 5f states of Pa and U are much changed by spin–orbit coupling and by correlation, which are left out, so their figures are only a rough guide.", "The shares of the highest filled and the lowest empty state are means over any states that are degenerate with them. Those within 0.3 eV can differ, since a flatter band nearby can outweigh that state.", "The rest of the states lies in shells that aren't named, such as most elements' outer s, or in no orbital, as between the atoms. Most metals' empty p shells aren't projected on, so their neighbours' counts and shares take in part of that weight.", "The d shells of Pa and U are wide enough to take in part of the neighbours' states, so their weight in the filled states can be too high.", "The remaining notes are on the crystal's structure and ground state.", "Few compounds of Pa have been made, so a missing competing phase is likelier than usual.", "A partly filled 5f shell has several states in r²SCAN, and a calculation can end in one that is up to 0.1 eV per atom above the lowest, with another gap and another ranking of the magnetic orders. An order of the 5f electrons can distort a crystal far more here than it really does: in our tests it strained a cubic one by 3.5%.", "The ground state's moments on uranium are the spins alone, without the orbital moments that spin–orbit coupling brings. The real moments on uranium, and their order, may be quite different, or they may vanish.", "r²SCAN puts the filled 5f levels of uranium too high and the empty ones too low, so the real gap may be much wider than r²SCAN's, as it was by 1.5 to 2 eV in our tests of three dioxides.", "The ground state's two gaps alone don't show whether spin–orbit coupling has inverted the bands.", "With spin–orbit coupling a gap in r²SCAN is usually too narrow, unless the bands are inverted, so it needn't be nearer the real one than the gap without.", "r²SCAN can choose the wrong magnetic order, or give one to a crystal that really has none."], "caution": "The crystal's structure or ground state is in some doubt; see the notes after the results.", "values": {"filled_shells": {"Pa 6d": {"electrons_per_atom": 1.5, "centre_eV": -5.08, "lower_mark_eV": -6.0, "upper_mark_eV": -3.4}, "Pa 5f": {"electrons_per_atom": 1.5, "centre_eV": -3.46, "lower_mark_eV": -5.0, "upper_mark_eV": -2.3}, "U 6d": {"electrons_per_atom": 1.5, "centre_eV": -5.04, "lower_mark_eV": -6.0, "upper_mark_eV": -3.4}, "U 5f": {"electrons_per_atom": 2.6, "centre_eV": -2.25, "lower_mark_eV": -4.6, "upper_mark_eV": 0.0}, "O 2p": {"electrons_per_atom": 4.6, "centre_eV": -3.83, "lower_mark_eV": -5.7, "upper_mark_eV": -2.3}}, "shares_within_0.3_eV_of_the_valence_band_top_percent": {"U 5f": 88, "O 2p": 7, "Pa 5f": 4, "Pa 6d": 1, "the rest": 1}, "shares_within_0.3_eV_of_the_conduction_band_bottom_percent": {"U 5f": 75, "Pa 5f": 15, "O 2p": 7, "Pa 6d": 1, "the rest": 2}, "shares_of_the_highest_filled_state_percent": {"U 5f": 85, "O 2p": 8, "Pa 5f": 5, "the rest": 1}, "shares_of_the_lowest_empty_state_percent": {"U 5f": 82, "Pa 5f": 9, "O 2p": 5, "Pa 6d": 2, "the rest": 1}, "other_spins_edge_below_the_valence_band_top_eV": 1.87, "other_spins_edge_above_the_conduction_band_bottom_eV": 0.31, "top_and_bottom_have_opposite_spins": false}, "structure": {"cell": {"a": 7.461, "b": 7.704, "c": 10.69}, "sites": [["Na", "4a", 0, 0, 0], ["Pa", "4b", 0, 0, 0.5], ["Pa", "4c", 0.25, 0.25, 0.25], ["U", "4d", 0.25, 0.25, 0.75], ["O", "16k", 0.0174, 0.2443, 0.6297], ["O", "16k", 0.2346, 0.0162, 0.3705]], "relaxed_in": "r²SCAN", "starting_structure": "a calculated one from the Alexandria database"}, "ground_state": {"method": "r²SCAN", "program": "our DFT code", "energy_above_hull_meV_per_atom": 9, "magnetic_order": "ferromagnetic", "kind_of_order_is_decided_in_this_method": false}, "notes_on_the_results": {"notes": ["The remaining notes are on the crystal's structure and ground state.", "The crystal's relaxation began in space group I-4m2 with 12 atoms in the primitive cell, and didn't keep that symmetry.", "The magnetic order is undecided, since the lowest states are too close to rank with confidence."]}, "run_times": {"this_property": ["Our DFT code, r²SCAN single point with density of states (12 atoms, 6×6×6 k-mesh, 12×12×12 k-mesh for the density of states, spin-polarised): 89 s on 16 vCPUs (Intel Xeon)."]}}